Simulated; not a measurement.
{"formula": "Cu2CoSiO5", "space_group": "C2/m", "property": "surface energy and band edges", "of": {"face": "(1 1 -1)", "termination": "half a plane of O, with half a plane of Cu at 0.31 Å, half a plane of Cu at 0.76 Å, half a plane of Cu at 1.21 Å, half a plane of O at 1.52 Å and O at 1.69 Å beneath it as cut"}, "method": {"name": "r²SCAN+U (U = 2.3 eV on Co) on a slab", "program": "dft"}, "notes": ["The cut isn't flat, but goes round some atoms.", "The cut breaks 11.6 Cu–O (1.89 to 2.18 Å) and 4.6 Co–O (2.06 Å) bonds per nm², for the two new faces together.", "In the slab, the orbitals that have a U started from the crystal's own filling. The free atoms were slightly shaken. The outer ions' other fillings weren't searched, and one may lie lower.", "The slab is bare and stoichiometric. A learned potential (PET-OMat) chose its cut and starting positions, from which r²SCAN+U relaxed it.", "The remaining notes are on the crystal's structure and ground state.", "r²SCAN binds monovalent Cu in oxides too weakly against divalent Cu and the metal, by about 0.1 eV for each Cu atom in our test against measurement. So it makes Cu₂O unstable against CuO and Cu, though the real one is stable.", "r²SCAN+U can choose the wrong magnetic order, or give one to a crystal that really has none."], "caution": "Some of these results are doubtful; see the notes after them.", "structure": {"cell": {"a": 9.453, "b": 6.26, "c": 7.899, "beta": 118.43}, "sites": [["Cu", "4e", 0.25, 0.25, 0], ["Cu", "4i", 0.1109, 0, 0.199], ["Co", "4h", 0, 0.2647, 0.5], ["Si", "4i", 0.2724, 0, 0.651], ["O", "4i", 0.1082, 0, 0.4378], ["O", "4i", 0.1272, 0, 0.9681], ["O", "4i", 0.4346, 0, 0.6312], ["O", "8j", 0.2464, 0.218, 0.7482]], "relaxed_in": "r²SCAN+U (U = 2.3 eV on Co)", "starting_structure": "a calculated one from the Open Quantum Materials Database", "slab": {"atoms": 108, "thickness_A": 14.3, "surface_cell": {"a": 5.67, "b": 15.35, "gamma": 96.8}}}, "values": {"surface_energy_J_per_m2": null, "ionisation_energy_eV": null, "electron_affinity_eV": null}, "ground_state": {"method": "r²SCAN+U", "program": "dft", "energy_above_hull_meV_per_atom": 37, "magnetic_order": "antiferromagnetic"}, "notes_on_the_results": {"notes": ["The slab, or the cell that it's set against, may not have kept the crystal's state of spins and orbitals, since the slab has under a quarter of that cell's gap. So its figures are unreliable, and none is given as a value.", "The remaining notes are on the crystal's structure and ground state.", "In its magnetic order, a distortion shifts atoms by up to 0.04 Å, which is averaged out in the structure that is given.", "The crystal has moments on Cu, which has no U, and in our tests on such compounds the gap in r²SCAN+U was typically a third of HSE06's."], "on_the_method": {"known_error": "None applies, since it gives no value."}}, "run_times": {"this_property": ["The learned potential PET-OMat, first guess at the structure, which DFT may not use (36 atoms): 13 s on 4 vCPUs (AMD EPYC).", "The learned potential PET-OMat, screening and relaxations of candidate slabs, 6 runs: from 6 s (at most 96 atoms) to 17 min (at most 200 atoms, 12 faces) on 16 vCPUs (AMD EPYC), summing to 26 min.", "r²SCAN+U single point, 19 runs (spin-polarised): from 19 s (36 atoms, 40 k-points) to 14 min (108 atoms, 40 k-points, cell with vacuum) on 16 vCPUs (AMD EPYC), summing to 81 min.", "r²SCAN+U single point (144 atoms, 40 k-points, spin-polarised, cell with vacuum): 22 min on 32 vCPUs (AMD EPYC).", "r²SCAN+U relaxation in a fixed cell, 13 runs (spin-polarised): from 64 s (36 atoms, 9 k-points, cell with vacuum, 6 steps) to 32 min (108 atoms, 21 k-points, cell with vacuum, 12 steps) on 16 vCPUs, summing to 1.9 h.", "r²SCAN+U single point with band energies, 3 runs (spin-polarised): from 13 s (36 atoms, 24 k-points, bands at 1 k-point) to 24 min (180 atoms, 10 k-points, bands at 22 k-points, cell with vacuum) on 16 vCPUs (AMD EPYC), summing to 30 min.", "HSE06 single point with band energies (36 atoms, 24 k-points, bands at 5 k-points, spin-polarised): 91 s on 32 vCPUs (AMD EPYC).", "HSE06 single point (36 atoms, 9 k-points, spin-polarised, cell with vacuum): 24 min on 16 vCPUs (Intel Xeon).", "HSE06 single point (108 atoms, 6 k-points, spin-polarised, cell with vacuum): 15 h on 32 vCPUs (Intel Xeon).", "HSE06 single point, with its SCF unconverged (108 atoms, 6 k-points, spin-polarised, cell with vacuum): 45 min on 32 vCPUs (AMD EPYC).", "Together these used 577 vCPU-hours.", "These runs were for 5 cuts of its faces together."]}}